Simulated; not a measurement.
{"series": "Capture at the (0/-1) level of C_Si in SiGe, ordered as zinc blende (the real alloy is random), alone and with a neighbouring defect", "what_changes": "the neighbour", "about": "These values are gathered from the members' own records, and the series may have further members that aren't given here. A pair of members is compared in the methods that have both. The methods disagree on it if two put it in opposite orders, each by more than any stated margin, and it's otherwise too close to tell if one is within that margin. Signs are counted likewise. A percentage is null where the mean size is within the margin. Agreement between methods doesn't show that they're right.", "quantities": [{"quantity": "the level above the valence band, in eV", "methods_and_checks": ["DFT, in supercells of 120 to 224 sites, with the screened hybrid HSE06, r²SCAN with 1/ε∞ of exact exchange (DD-r²SCAN), the middle-range hybrid HISS and plain r²SCAN. Each has its own band edges and its own curves, along the line between the two charges' minima. A small v is a vacancy. HSE06's levels passed their lab check, missing 55 measured ones, mostly in Si, Ge and GaN, by 0.13 eV on average (10% of the gap), while HISS's and r²SCAN's failed it. HSE06's differences within a host missed by 0.14 eV, nearly their own mean size, its only three in oxides were about 0.4 eV too shallow, and no gate oxide or silicon nitride was checked."], "members": [{"member": "C_Si–v_Ge", "note": "Its own record has further notes. The search for starts, in HSE06 or r²SCAN, met a state well under its own lowest C_Si–v_Ge(0), at this charge or another, in which the host had rearranged further or another defect had formed. That state wasn't taken as a start. The search for starts, in HSE06 or r²SCAN, met a state well under its own lowest C_Si–v_Ge(-1), at this charge or another, in which the host had rearranged further or another defect had formed. That state wasn't taken as a start.", "HSE06": 0.42, "r²SCAN": 0.25}, {"member": "C_Si–v_Si", "note": "Its own record has further notes. The search for starts, in HSE06 or r²SCAN, met a state well under its own lowest C_Si–v_Si(0), at this charge or another, in which the host had rearranged further or another defect had formed. That state wasn't taken as a start.", "DD-r²SCAN": 0.37, "r²SCAN": 0.27}, {"member": "C_Si–H_i", "note": "Its own record has further notes. The search for starts, in HSE06 or r²SCAN, met a state well under its own lowest C_Si–H_i(-1), at this charge or another, in which the host had rearranged further or another defect had formed. That state wasn't taken as a start.", "HSE06": 0.91, "HISS": 1.15, "r²SCAN": 0.67}, {"member": "C_Si–P_Ge", "note": "Its own record has further notes. The search for starts, in HSE06 or r²SCAN, met a state well under its own lowest C_Si–P_Ge(0), at this charge or another, in which the host had rearranged further or another defect had formed. That state wasn't taken as a start. The search for starts, in HSE06 or r²SCAN, met a state well under its own lowest C_Si–P_Ge(-1), at this charge or another, in which the host had rearranged further or another defect had formed. That state wasn't taken as a start.", "HSE06": 0.94, "DD-r²SCAN": 0.96, "HISS": 1.25, "r²SCAN": 0.73}]}, {"quantity": "the mean of the two charges' relaxation energies, in eV", "methods_and_checks": ["DFT, in supercells of 120 to 224 sites, with the screened hybrid HSE06, r²SCAN with 1/ε∞ of exact exchange (DD-r²SCAN), the middle-range hybrid HISS and plain r²SCAN. Each has its own band edges and its own curves, along the line between the two charges' minima. A small v is a vacancy. These missed their lab check: 20 in HSE06, mostly in GaN, were too large by 0.17 eV on average (53% of their mean), as an offset and not a factor, though changes within a host were good to 28%."], "members": [{"member": "C_Si–v_Ge", "note": "Its own record has further notes. DD-r²SCAN's, HISS's and r²SCAN's rest on an extended curve. In HSE06 and HISS C_Si–v_Ge(-1) changes its electronic state on the way to the conduction band, probably as its remaining hole hops to the carrier's atom.", "HSE06": 0.27, "DD-r²SCAN": 0.27, "HISS": 0.41, "r²SCAN": 0.25}, {"member": "C_Si–v_Si", "note": "Its own record has further notes.", "HSE06": 0.16, "r²SCAN": 0.1}, {"member": "C_Si–H_i", "note": "Its own record has further notes.", "HSE06": 0.19, "HISS": 0.2, "r²SCAN": 0.15}, {"member": "C_Si–P_Ge", "note": "Its own record has further notes.", "HSE06": 0.14, "DD-r²SCAN": 0.13, "HISS": 0.16, "r²SCAN": 0.12}]}, {"quantity": "the classical barrier to capturing an electron, in eV, where the level is in the gap and the curves give one under 2.5", "methods_and_checks": ["DFT, in supercells of 120 to 224 sites, with the screened hybrid HSE06, r²SCAN with 1/ε∞ of exact exchange (DD-r²SCAN), the middle-range hybrid HISS and plain r²SCAN. Each has its own band edges and its own curves, along the line between the two charges' minima. A small v is a vacancy. These missed their lab check: half of 16 in HSE06 were 0.12 to 2.3 eV where the measured activation energy is under 0.09, so a high one doesn't show that the real capture is slow."], "members": [{"member": "C_Si–v_Ge", "note": "Its own record has further notes. HSE06's and r²SCAN's rest on an extended curve. In HSE06 C_Si–v_Ge(-1) changes its electronic state on the way to the conduction band, probably as its remaining hole hops to the carrier's atom."}, {"member": "C_Si–v_Si", "note": "Its own record has further notes. HSE06's and r²SCAN's rest on an extended curve."}, {"member": "C_Si–H_i", "note": "Its own record has further notes.", "HSE06": 0.0, "DD-r²SCAN": 0.02, "HISS": 0.0, "r²SCAN": 0.0}, {"member": "C_Si–P_Ge", "note": "Its own record has further notes.", "HSE06": 0.0, "DD-r²SCAN": 0.0, "HISS": 0.0, "r²SCAN": 0.01}]}, {"quantity": "the classical barrier to capturing a hole, in eV, where the level is in the gap and the curves give one under 2.5", "methods_and_checks": ["DFT, in supercells of 120 to 224 sites, with the screened hybrid HSE06, r²SCAN with 1/ε∞ of exact exchange (DD-r²SCAN), the middle-range hybrid HISS and plain r²SCAN. Each has its own band edges and its own curves, along the line between the two charges' minima. A small v is a vacancy. These missed their lab check: half of 16 in HSE06 were 0.12 to 2.3 eV where the measured activation energy is under 0.09, so a high one doesn't show that the real capture is slow."], "members": [{"member": "C_Si–v_Ge", "note": "Its own record has further notes. HSE06's is 0.3 to 1.6, by where the extension begins."}, {"member": "C_Si–v_Si", "note": "Its own record has further notes. HSE06's is not found, as the level stops moving. DD-r²SCAN's rests on an extended curve.", "DD-r²SCAN": 0.05}, {"member": "C_Si–H_i", "note": "Its own record has further notes. HSE06's, DD-r²SCAN's, HISS's and r²SCAN's rest on an extended curve."}, {"member": "C_Si–P_Ge", "note": "Its own record has further notes. HSE06's, DD-r²SCAN's and r²SCAN's rest on an extended curve."}]}]}